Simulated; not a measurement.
{"formula": "KHSeO3", "space_group": "P-1", "property": "elastic stiffness", "method": {"name": "r²SCAN, from the stresses under strains of about 1% with the atoms relaxed, at 0 K", "program": "dft", "known_error": "In our tests of r²SCAN on semiconductors and insulators without moments, the bulk modulus was typically 6% from the measured one (167 crystals), and the shear modulus 4%, mostly too high (57)."}, "notes": ["The constants are the independent ones, in Voigt's notation, with x along a and y in the plane of a and b.", "The first three moduli are a polycrystal's, as Hill's means of Reuss's and Voigt's bounds, and they give the sound speeds and the Debye temperature. The hydrostatic bulk modulus is a single crystal's, in the limit of zero pressure. The minimum conductivity is Cahill's estimate of what vibrations alone would carry in the same solid fully disordered, at high temperature, and isn't the crystal's.", "An elastically stable crystal can still have unstable vibrations.", "The remaining notes are on the crystal's structure and ground state.", "The gap in r²SCAN is typically 20 to 30% too narrow, by our tests."], "values": {"bulk_modulus_GPa": 24.3, "shear_modulus_GPa": 15.0, "young_modulus_GPa": 37.3, "poisson_ratio": 0.24, "elastically_stable": true, "elastic_constants_GPa": {"C11": 36.6, "C12": 16.3, "C13": 14.3, "C22": 55.8, "C23": 14.1, "C33": 40.9, "C44": 14.6, "C55": 17.6, "C66": 16.0, "C14": 1.2, "C15": 0.8, "C16": 2.6, "C24": -4.2, "C25": 0.9, "C26": -3.1, "C34": -0.3, "C35": 4.5, "C36": 0.4, "C45": -1.0, "C46": -0.1, "C56": 1.8}, "density_g_per_cm3": 3.25, "hydrostatic_bulk_modulus_GPa": 23.8, "bulk_modulus_bounds_GPa": [23.8, 24.7], "shear_modulus_bounds_GPa": [14.5, 15.5], "universal_anisotropy_index": 0.41, "bulk_over_shear_modulus": 1.61, "young_moduli_along_x_y_z_GPa": [28.0, 44.3, 33.1], "linear_compressibilities_along_x_y_z_per_TPa": [17.2, 8.98, 15.9], "longitudinal_sound_speed_km_per_s": 3.69, "transverse_sound_speed_km_per_s": 2.15, "mean_sound_speed_km_per_s": 2.39, "debye_temperature_K": 293, "minimum_lattice_thermal_conductivity_W_per_m_K": 0.76}, "structure": {"cell": {"a": 5.001, "b": 5.723, "c": 6.697, "alpha": 109.57, "beta": 107.19, "gamma": 91.27}, "sites": [["K", "2i", 0.1401, 0.3606, 0.2755], ["H", "2i", 0.2391, 0.8992, 0.4524], ["Se", "2i", 0.4439, 0.1764, 0.8251], ["O", "2i", 0.2226, 0.8471, 0.1795], ["O", "2i", 0.2625, 0.8876, 0.602], ["O", "2i", 0.3449, 0.3955, 0.7177]], "relaxed_in": "r²SCAN", "starting_structure": "a calculated one from the Materials Project"}, "ground_state": {"method": "r²SCAN", "program": "dft", "energy_above_hull_meV_per_atom": 0, "magnetic_order": "none"}, "run_times": {"this_property": ["r²SCAN relaxation in a fixed cell for the elastic constants, 13 runs (12 atoms, 120 k-points): from 11 s (2 steps) to 24 s (8 steps) on 16 vCPUs (AMD EPYC), summing to 3.7 min."]}}